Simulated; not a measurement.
{"formula": "SrAg0.25Cu0.75As", "space_group": "P6_3/mmc", "property": "random alloy", "of": {"alloy": "SrAg1-xCuxAs", "x": 0.75}, "method": {"name": "r²SCAN on a special quasirandom cell of 96 atoms, at 0 K and without the entropy of mixing; the gap is HSE06's without spin–orbit coupling, self-consistent on one k-point, plus what a dense mesh adds in the end members, and with degenerate band edges averaged", "program": "The DFT code, and icet 4.0 for the arrangement", "known_error": "In our tests on 80 compounds of Cu or Ag, HSE06 missed the measured gap by 0.35 eV on average, and was usually too narrow; in 15 alloys, mostly of tetrahedral semiconductors, its bowing was 0.2 eV off on average."}, "notes": ["The distances are means over each shared site's 3 nearest atoms.", "The formation energy is relative to fcc Sr (ferromagnetic in r²SCAN, unlike the real metal; the moments lower that metal by about 8 meV per Sr atom), fcc Ag, fcc Cu and black As (not its usual form)."], "values": {"band_gap_eV": 0.67, "band_gap_with_spin_orbit_eV": null, "gap_type": "indirect", "valence_top_at": "Γ", "conduction_bottom_at": "M", "least_direct_gap_eV": 0.83, "bowing_at_this_x_eV": -0.34, "end_members_gaps_in_this_structure_eV": {"SrAgAs": 0.36, "SrCuAs": 0.53}, "mixing_energy_meV_per_atom": 5.1, "interaction_parameter_eV_per_shared_site": 0.081, "formation_energy_eV_per_atom": -0.934, "density_g_per_cm3": 5.71, "volume_Å3_per_atom": 23.0, "volume_above_vegards_law_percent": 0.2, "mean_nearest_neighbour_distances_Å": {"Ag–As": 2.6, "Cu–As": 2.46}}, "structure": {"cell": {"a": 4.32, "c": 8.539}, "sites": [["Sr", "2a", 0, 0, 0], [{"Ag": 0.25, "Cu": 0.75}, "2c", "1/3", "2/3", 0.25], ["As", "2d", "1/3", "2/3", 0.75]], "relaxed_in": "r²SCAN", "starting_structure": "one between the relaxed SrAgAs and SrCuAs, both begun in the structure of SrAgAs, which is a measured one from the Crystallography Open Database"}, "ground_state": {"method": "r²SCAN", "program": "dft", "energy_above_hull_meV_per_atom": 5}, "notes_on_the_results": {"notes": ["The gap with spin–orbit coupling has no value, since an end member's gap in r²SCAN is too narrow for the coupling's change to be told. Taken as it stands, the coupling's change of −0.04 eV would give 0.63 eV.", "The bowing is of the gap from Γ to M, which is 0.84 eV in SrAgAs and 0.53 in SrCuAs.", "The structure is the supercell's average, in SrAgAs's symmetry, and the atoms lie up to 0.18 Å from its sites. A learned potential took the relaxation's first steps, and DFT finished it."]}, "run_times": {"this_property": ["r²SCAN single point, 5 runs (6 atoms): from 4 s (108 k-points, light settings) to 10 s (384 k-points) on 4 vCPUs (AMD EPYC), summing to 33 s.", "r²SCAN relaxation (6 atoms, 196 k-points, 5 steps): 7 s on 4 vCPUs (AMD EPYC).", "r²SCAN single point with band energies, 3 runs (6 atoms, 196 k-points): from 6 s (bands at 3 k-points) to 13 s (bands at 90 k-points) on 4 vCPUs (AMD EPYC), summing to 27 s.", "The learned potential PET-MAD, first guess at the structure, which DFT may not use (6 atoms): 9 s on 4 vCPUs (AMD EPYC).", "r²SCAN single point, 7 runs (6 atoms): from 3 s (108 k-points, light settings) to 6 s (600 k-points) on 4 vCPUs (AMD EPYC), summing to 31 s.", "r²SCAN relaxation (6 atoms, 196 k-points, 4 steps): 6 s on 4 vCPUs (AMD EPYC).", "r²SCAN relaxation (96 atoms, 2×2×2 k-mesh, 4 steps): 1.8 min on 16 vCPUs (AMD EPYC).", "r²SCAN single point with band energies, 4 runs (6 atoms): from 3 s (16 k-points, bands at 2 k-points) to 7 s (256 k-points, bands at 109 k-points) on 4 vCPUs (AMD EPYC), summing to 17 s.", "r²SCAN single point with band energies (96 atoms, 1 k-point, bands at 3 k-points): 53 s on 16 vCPUs (Intel Xeon).", "The learned potential PET-MAD, relaxations of the shaken end members, with the choice of their supercell (96 atoms): 44 s on 4 vCPUs (AMD EPYC).", "HSE06 single point with band energies, 4 runs (6 atoms, bands at 2 k-points): from 18 s (16 k-points) to 43 s (144 k-points) on 16 vCPUs, summing to 1.9 min.", "icet and the learned potential PET-MAD, search for a special quasirandom structure, and its relaxation to start DFT from (96 atoms): 27 s on 4 vCPUs (AMD EPYC).", "r²SCAN+SOC single point with band energies, 2 runs (6 atoms, 16 k-points, bands at 2 k-points): 5 to 6 s each on 4 vCPUs (AMD EPYC).", "HSE06 single point with unfolded bands (96 atoms, 1 k-point, bands at 2 k-points): 18 min on 32 vCPUs (AMD EPYC).", "Together these used 11 vCPU-hours.", "Its runs, timed or not, include those on its pure end members."]}}